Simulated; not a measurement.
{"formula": "ZnSe", "space_group": "F-43m", "property": "point defect", "of": {"defect": "Cu on Zn's site"}, "method": {"name": "HSE06 supercell at one k-point, with the atoms relaxed from where r²SCAN left them after a search in PBEsol, and corrected for its size, with r²SCAN's changes of energy in a larger supercell of 128 atoms", "program": "VASP 6.6.1, with our DFT code for the band gap and the permittivities, and pydefect 0.10.1 for the correction", "known_error": "Only two deep acceptors' levels were checked, which were 0.06 and 0.13 eV deeper than measured; it binds localised holes less deeply than our study in r²SCAN, by up to 2 eV in the widest gaps; those tests had no larger supercell and no relaxation in the hybrid."}, "notes": ["Where Cu has a partly filled d or f shell, its levels are less sure, since its starting structures and spins are r²SCAN's, and a hybrid too can misplace such a shell.", "Only the nearest neighbours are listed, so longer bonds may be left out.", "The remaining notes are on the crystal's structure and ground state.", "The gap in r²SCAN is typically 20 to 30% too narrow, by our tests."], "caution": "Some of these results are doubtful; see the notes after them.", "structure": {"cell": {"a": 5.666}, "sites": [["Zn", "4a", 0, 0, 0], ["Se", "4c", 0.25, 0.25, 0.25]], "relaxed_in": "r²SCAN", "starting_structure": "a measured one from the Crystallography Open Database"}, "values": {"host_band_gap_eV": 2.42, "stable_charges": [0, -1], "further_charges_may_be_stable": true, "transition_levels": [{"charges": "0/-1", "above_valence_band_eV": 0.72, "below_conduction_band_eV": 1.7}], "capture_of_a_carrier": {"charge_before": 0, "captures": "electron", "zero_phonon_line_eV": 1.7, "relaxation_energy_eV": 0.19, "mean_phonon_energy_meV": 25, "huang_rhys_factor": 7.5, "classical_barrier_to_nonradiative_capture_eV": 3.06, "emission_peak_if_radiative_eV": 1.51, "emission_width_at_300_K_eV": 0.24}}, "measured": ["Measured on ZnSe (F-43m): defect level above the valence band 0.72 eV (single crystal, for Cu, acceptor, Cu on Zn site, neutral to singly negative).", "Measured on ZnSe (F-43m): defect level above the valence band 650 meV (for Cu, acceptor).", "Measured on ZnSe (F-43m): defect level below the conduction band 1.98 eV (single crystal, for Cu, acceptor, Cu on Zn site, singly negative to neutral)."], "ground_state": {"method": "r²SCAN", "program": "our DFT code", "energy_above_hull_meV_per_atom": 0, "magnetic_order": "none"}, "notes_on_the_results": {"notes": ["Charges from +1 to −3 were calculated, in a supercell of 54 atoms whose images lie 12.0 Å apart. There, at one mean-value k-point, away from Γ, VASP relaxed 14 defect structures with PBEsol, and then, with r²SCAN, the best at each charge that the defect held. A relaxation stops, often at its first step in the second functional, once it is predicted to gain under 4 meV more in the first or 8 meV in the second, and that gain is counted. One that runs out of steps may have up to 50 meV left. The size correction (after Kumagai and Oba) uses a static permittivity of 9.5.", "VASP then relaxed the perfect cell and four of the defect's structures in HSE06, on the same lattice. The perfect cell's atoms hardly moved. The valence-band top is the perfect cell's highest level, moved by r²SCAN's step from its k-point to the true top, and the gap of 2.4 eV is HSE06's by our DFT code.", "With r²SCAN, VASP also relaxed the states that are stable or nearly so in a larger supercell, of 128 atoms whose images lie 16.0 Å apart, and corrected them likewise. That changed their energies by +0.05 eV at 0 and −0.01 eV at −1. HSE06 wasn't run in that cell, and its energies at those charges are given the same changes.", "As the Fermi level rises through the gap, the defect's charge goes from 0 to −1. (0/−1) lies 0.72 eV above the valence-band top and 1.70 eV below the conduction-band bottom. No positive state was found to be stable in the gap (but no starting structure put a second hole into the first one's distortion).", "Counting from the valence-band top, the study from r²SCAN's energies, in the same gap, has (0/−1) at 1.12 eV. That study's energy at a charge of 0 isn't plain r²SCAN's, whose self-interaction tends to spread a carrier. The trapped hole's energy is taken from its orbital, as calculated in the same structure without that carrier.", "At a charge of −1, it has 4 Se at 2.42 Å, where Zn had 4 Se at 2.45 Å. At a charge of 0, with one unpaired electron and 47% of the atoms' spin on one Cu, it has 4 Se at 2.41 Å, where Zn had 4 Se at 2.45 Å.", "The defect's own relaxation in HSE06 gained 0.01 eV at 0 and 0.01 eV at −1. With self-interaction taken out, the study in r²SCAN traps a hole 1.12 eV from the valence-band top, at a charge of 0. Methods can differ by half an eV or more on such a carrier, even on one structure.", "At a charge of 0 the defect can capture an electron from the conduction-band bottom, which frees 1.70 eV. The atoms then move, by 1.6 amu^½ Å in mass-weighted distance, and give 0.19 eV to phonons, so the emission peaks at 1.51 eV. Of that relaxation, 0.09 eV is the correction for the cell's size, mostly for the ions' polarisation beyond it. The motion and its forces are only those within the cell. By the forces that set off that motion, the phonons' mean energy is 25 meV, and so the Huang–Rhys factor is 7.5. That makes the band 0.16 eV wide at half its height in the cold, and 0.24 eV at 300 K. The two states' parabolas cross 3.1 eV up, which is the classical barrier to capture without light. Any error in HSE06's gap passes into these energies. Stiff modes rule the phonons' mean energy, so the Huang–Rhys factor is a lower bound. In our one test, HSE06 put the emission of C in GaN 0.6 eV too low.", "These further numbers aren't settled. A state at a charge of +1 isn't counted, since a carrier is held only weakly or loosely, and a distortion that wasn't calculated might trap it. If it is counted, then by HSE06's own states, at +1, 0 and −1, the uncounted state at a charge of +1 misses being stable by 0.02 eV. The energy of so spread a hole depends on the cell. At its one k-point, the perfect crystal's highest filled level lies 0.07 eV below the valence-band top, and the hole gains up to 0.11 eV by exchange with itself.", "HSE06 often makes so wide a gap too narrow, by a few tenths of an eV or, in the widest, by over 2 eV, so levels may lie further from one edge or both than is given, and one just inside the true gap may be missed."]}, "run_times": {"this_property": ["Our DFT code, r²SCAN single point (2 atoms, 6×6×6 k-mesh): 4 s on 4 vCPUs (Intel Xeon).", "Our DFT code, HSE06 single point (2 atoms, 6×6×6 k-mesh): 4 s on 16 vCPUs (Intel Xeon).", "Our DFT code, r²SCAN single point with band energies (2 atoms, 7×7×7 k-mesh, bands at 4 k-points): 4 s on 4 vCPUs (Intel Xeon).", "Our DFT code, r²SCAN DFPT Γ-point phonons, permittivity and Born charges with their ground state (2 atoms, 7×7×7 k-mesh, 10×10×10 k-mesh for the density and further k-points of its own for the field's response): 21 s on 4 vCPUs (Intel Xeon).", "pydefect, finite-size charge corrections, 26 runs: 2 to 3 s each on 4 vCPUs, summing to 55 s.", "Its runs, timed or not, include those on the perfect crystal, and the semilocal search for the defect's structures."]}}